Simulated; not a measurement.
{"material": "amorphous SiO₂/largely crystalline HfO₂ with an oxide layer of 75% Ge and 25% In", "family": "dipole layers between amorphous silica and largely crystalline hafnia", "design": {"dopant": "In", "codopant": "Ge", "share": 75}, "added_cations_1e14_per_cm2": {"Ge": 5.44, "In": 1.81}, "method": "Learned potentials made this structure. NEP89 quenched the two films, and PET-MAD relaxed them, and then, with every mass set to 25 u, melted the middle of the stack at 5000 K, held it at 3200 K for 4.5 ps, cooled it to 1400 K in 9 ps and then to 100 K, and relaxed it. r²SCAN at 500 eV (PAW, Γ point, dipole correction) then relaxed it for up to 12 steps, towards 0.12 eV/Å. Atoms tagged 0 stayed where the potentials put them, and those tagged 2 moved as one body. The undoped stacks' and crystalline oxides' values were calculated beforehand in the DFT code, with the same PAW files. A threshold shift is the vacuum step of a blank, which is the same stack with a layer of HfO₂, less this stack's.", "check_against_measurements": "This method missed its check: for six elements, differences between mean shifts were 0.32 V off, where 0.25 was allowed and predicting no change gives 0.44. That supports a large change's direction, and not its size. The other quantities are unchecked. No measured shift was compared for Ge. No measured shift was compared for In.", "limits": "There is no silicon channel, gate metal or fixed charge, and the layer was put at the interface by hand. The potentials have no explicit long-range electrostatics. PET-MAD's energies favour large dipoles more than r²SCAN's do, so it probably exaggerates differences between layers. The slab's free faces can set its gap. The melt's height is fixed by an assumed volume for each oxide, which the added thickness mostly repeats.", "note": "This is one small glass. Its step scatters from glass to glass by 0.6 to 1.2 V, depending on the layer, so only the mean of many is a prediction. A state's shares are as the DFT code divides it among the atoms, and another division would give other shares.", "zero_of_the_shifts": "The blank only adds HfO₂ to HfO₂, which should shift nothing, yet its vacuum step lies 0.26 ± 0.05 V from that of the stack with no layer, for an unknown cause. So the zero of these shifts is unsure by about that much, and those from the blank were mostly more negative than the measured ones. This layer's mean shift is negative from the blank and positive from the stack with no layer, so the calculation doesn't show which way it moves a threshold.", "threshold_shift_of_all_cells_V": {"mean": -0.107, "standard_error": 0.071, "cells": 124, "mean_from_the_stack_with_no_layer": 0.168}, "left_out_of_the_mean_because": "the gap was under 0.2 eV", "r2SCAN": {"vacuum_step_hafnia_less_silica_eV": -3.006, "slab_gap_eV": 0.071, "highest_filled_state_shares": {"Si": 0.06, "O": 0.93, "Hf": 0.0, "Ge": 0.0, "In": 0.0}, "lowest_empty_state_shares": {"Si": 0.01, "O": 0.53, "Hf": 0.11, "Ge": 0.09, "In": 0.26}, "threshold_shift_V": 1.093, "largest_force_left_eV_per_angstrom": 0.091, "dopants": {"Ge": {"effective_coordination_number": 4.11, "oxygen_bond_angstrom": 1.785, "share_of_its_oxygens_on_Si": 0.45, "share_of_its_oxygens_on_Hf": 0.35}, "In": {"effective_coordination_number": 4.52, "oxygen_bond_angstrom": 2.135, "share_of_its_oxygens_on_Si": 0.2, "share_of_its_oxygens_on_Hf": 0.7}}, "Si_O_Si_bridges": 42, "oxygens_on_one_Si": 12, "O_O_bonds": 0}, "structure_from_the_learned_potentials": {"cell_angstrom": [10.5, 10.5, 29.0], "elements": "Si Si O O O O Si Si O Si Si Si O O Si O O O O O Si Si Si O Si Si O O Si Si O Si O O O O O Si Si O O O O O O O O O O O Si O Si O O O Si O O O Si O O O O O O O O Si Si O O O O O O O O Hf Hf O Hf Hf O O Hf O O Hf Hf O O O Hf O O O O O O O Hf O O Hf Hf Hf Hf O O Hf Hf O O O Hf Hf O O O O O O Hf O O Hf Hf O O O O Hf O O Hf O O O Hf O Hf O Ge Ge Ge Ge O Ge O O O Ge O O O In O O O O O O O In O", "tags": "01010001011101111101010101100000111011110001101110110101101000011001101012222211222222211221121212121111111222211221222111212212121221111122111111111111111111111111111", "positions_angstrom": [[0.085, 1.847, 6.236], [1.044, 8.15, 9.255], [5.733, 1.923, 8.898], [1.569, 2.092, 11.583], [9.48, 2.924, 5.604], [9.494, 8.159, 6.176], [8.336, 3.964, 6.231], [1.25, 9.16, 12.164], [6.788, 7.422, 5.946], [2.648, 1.38, 12.573], [6.915, 1.905, 10.015], [2.546, 7.26, 14.076], [6.843, 3.628, 5.657], [3.625, 6.123, 10.951], [5.021, 6.953, 10.797], [2.889, 2.235, 14.009], [5.425, 7.835, 12.068], [9.804, 7.69, 18.654], [8.656, 5.58, 6.127], [6.382, 7.569, 14.575], [0.212, 9.227, 6.527], [0.596, 3.384, 11.256], [4.4, 2.756, 8.503], [8.322, 10.029, 14.674], [8.275, 7.118, 6.607], [8.767, 7.124, 9.73], [2.133, 10.352, 12.822], [4.267, 8.167, 5.164], [3.259, 9.254, 5.914], [3.869, 7.798, 8.283], [1.657, 8.867, 5.803], [5.261, 3.991, 5.918], [8.314, 2.796, 14.322], [8.583, 5.557, 10.25], [1.408, 9.038, 10.584], [4.216, 2.88, 5.293], [6.066, 5.778, 10.562], [5.615, 0.972, 12.568], [7.342, 4.92, 11.011], [3.67, 3.567, 9.704], [1.594, 2.156, 5.686], [10.28, 0.24, 6.04], [2.362, 7.375, 8.711], [4.817, 7.972, 9.572], [1.651, 7.737, 12.852], [8.092, 7.309, 8.228], [8.31, 1.564, 9.285], [4.125, 1.131, 11.95], [7.035, 3.398, 10.614], [3.715, 9.208, 7.485], [9.904, 2.994, 14.028], [8.183, 8.177, 10.74], [5.203, 6.975, 5.843], [3.681, 3.788, 15.712], [8.313, 3.641, 7.812], [5.852, 2.345, 13.488], [5.404, 8.448, 13.535], [0.012, 2.103, 7.837], [10.403, 7.084, 9.555], [4.516, 6.73, 7.283], [3.172, 1.799, 5.964], [5.078, 5.465, 5.218], [3.427, 1.845, 7.574], [1.57, 4.625, 10.93], [10.085, 3.267, 10.023], [3.462, 0.288, 5.407], [4.916, 3.97, 7.53], [5.676, 10.063, 13.453], [6.63, 0.943, 11.307], [9.313, 2.744, 8.705], [3.18, 4.57, 10.882], [0.502, 9.185, 8.145], [0.404, 3.186, 19.266], [4.303, 4.3, 22.023], [1.827, 2.544, 23.781], [4.636, 6.049, 23.835], [9.886, 2.542, 23.835], [1.827, 6.047, 23.781], [1.128, 9.99, 18.468], [1.012, 7.459, 19.794], [3.193, 9.546, 22.308], [7.076, 9.548, 23.779], [5.781, 7.795, 23.409], [0.529, 4.291, 23.41], [4.303, 0.797, 22.024], [1.776, 7.797, 21.822], [0.528, 7.793, 23.409], [7.158, 4.091, 18.683], [3.897, 0.864, 18.172], [0.532, 0.792, 23.411], [8.444, 9.545, 22.308], [7.861, 9.861, 17.437], [8.58, 2.502, 20.25], [9.556, 0.794, 22.023], [2.015, 9.183, 16.785], [7.026, 7.793, 21.822], [3.93, 8.079, 14.122], [1.827, 9.544, 23.781], [2.22, 7.496, 18.186], [7.077, 6.048, 23.782], [5.828, 9.074, 19.262], [3.127, 9.415, 20.154], [7.424, 7.835, 19.625], [9.2, 7.495, 15.922], [9.454, 4.949, 17.634], [2.37, 0.726, 19.434], [9.226, 4.322, 19.624], [3.192, 6.048, 22.308], [5.778, 0.795, 23.41], [4.635, 9.545, 23.835], [7.074, 2.544, 23.78], [5.583, 10.358, 17.665], [8.392, 0.837, 19.15], [9.886, 6.043, 23.833], [1.776, 4.296, 21.825], [5.268, 4.977, 13.917], [8.442, 2.542, 22.309], [8.443, 6.043, 22.307], [4.633, 2.549, 23.836], [8.453, 9.563, 20.157], [1.665, 4.675, 17.65], [2.691, 5.62, 14.184], [9.553, 4.291, 22.024], [7.005, 4.594, 15.551], [3.193, 2.548, 22.308], [7.026, 0.795, 21.823], [2.853, 2.519, 20.242], [5.778, 4.297, 23.411], [5.759, 4.661, 19.914], [7.023, 4.297, 21.825], [5.62, 6.6, 19.792], [1.776, 0.798, 21.823], [9.554, 7.794, 22.021], [4.116, 7.883, 19.184], [2.92, 6.282, 20.204], [8.246, 6.009, 20.255], [3.456, 1.758, 16.171], [4.16, 4.284, 18.957], [4.304, 7.797, 22.021], [9.886, 9.543, 23.834], [0.289, 3.198, 17.156], [2.901, 10.47, 15.631], [2.166, 4.336, 19.621], [4.826, 6.3, 16.643], [9.032, 6.633, 17.441], [3.637, 4.05, 13.933], [9.957, 10.374, 14.118], [6.891, 3.766, 13.811], [1.793, 1.93, 17.294], [8.845, 9.21, 16.148], [9.003, 2.095, 17.509], [3.728, 3.829, 12.216], [0.121, 3.742, 15.254], [5.864, 6.025, 15.304], [10.234, 3.668, 12.607], [10.233, 9.472, 12.685], [4.104, 8.904, 17.405], [2.883, 5.714, 16.491], [0.075, 9.785, 15.782], [6.582, 1.255, 18.777], [5.573, 1.515, 16.319], [7.552, 4.869, 12.638], [0.406, 5.64, 19.979], [7.374, 6.988, 17.797], [0.026, 1.48, 14.007], [7.051, 2.869, 16.989], [1.904, 7.495, 15.574]]}, "structure_after_r2SCAN": {"cell_angstrom": [10.5, 10.5, 29.0], "elements": "Si Si O O O O Si Si O Si Si Si O O Si O O O O O Si Si Si O Si Si O O Si Si O Si O O O O O Si Si O O O O O O O O O O O Si O Si O O O Si O O O Si O O O O O O O O Si Si O O O O O O O O Hf Hf O Hf Hf O O Hf O O Hf Hf O O O Hf O O O O O O O Hf O O Hf Hf Hf Hf O O Hf Hf O O O Hf Hf O O O O O O Hf O O Hf Hf O O O O Hf O O Hf O O O Hf O Hf O Ge Ge Ge Ge O Ge O O O Ge O O O In O O O O O O O In O", "tags": "01010001011101111101010101100000111011110001101110110101101000011001101012222211222222211221121212121111111222211221222111212212121221111122111111111111111111111111111", "positions_angstrom": [[0.085, 1.847, 6.236], [1.021, 8.128, 9.236], [5.733, 1.923, 8.898], [1.487, 2.09, 11.561], [9.48, 2.924, 5.604], [9.494, 8.159, 6.176], [8.336, 3.964, 6.231], [1.103, 9.172, 12.113], [6.788, 7.422, 5.946], [2.543, 1.355, 12.545], [6.903, 1.889, 10.024], [2.388, 7.258, 14.005], [6.843, 3.628, 5.657], [3.619, 6.106, 10.949], [5.036, 6.909, 10.753], [2.747, 2.225, 13.982], [5.432, 7.712, 12.079], [9.389, 7.742, 18.654], [8.656, 5.58, 6.127], [6.206, 7.583, 14.634], [0.212, 9.227, 6.527], [0.56, 3.41, 11.236], [4.4, 2.756, 8.503], [8.11, 10.062, 14.54], [8.275, 7.118, 6.607], [8.736, 7.104, 9.749], [1.978, 10.353, 12.816], [4.267, 8.167, 5.164], [3.259, 9.254, 5.914], [3.869, 7.798, 8.283], [1.657, 8.867, 5.803], [5.261, 3.991, 5.918], [8.196, 2.869, 14.248], [8.566, 5.487, 10.192], [1.371, 9.045, 10.558], [4.216, 2.88, 5.293], [6.017, 5.698, 10.439], [5.524, 0.94, 12.533], [7.314, 4.912, 10.97], [3.652, 3.546, 9.704], [1.594, 2.156, 5.686], [10.28, 0.24, 6.04], [2.362, 7.375, 8.711], [4.806, 7.977, 9.58], [1.446, 7.753, 12.834], [8.092, 7.309, 8.228], [8.311, 1.569, 9.309], [4.021, 1.096, 11.942], [7.028, 3.344, 10.716], [3.715, 9.208, 7.485], [9.785, 3.024, 13.968], [8.122, 8.044, 10.811], [5.203, 6.975, 5.843], [3.422, 3.805, 15.696], [8.313, 3.641, 7.812], [5.768, 2.306, 13.468], [5.291, 8.408, 13.49], [0.012, 2.103, 7.837], [10.387, 7.067, 9.55], [4.516, 6.73, 7.283], [3.172, 1.799, 5.964], [5.078, 5.465, 5.218], [3.427, 1.845, 7.574], [1.547, 4.636, 10.917], [10.066, 3.275, 10.016], [3.462, 0.288, 5.407], [4.916, 3.97, 7.53], [5.539, 10.024, 13.418], [6.548, 0.897, 11.286], [9.313, 2.744, 8.705], [3.154, 4.565, 10.854], [0.502, 9.185, 8.145], [0.044, 3.274, 19.237], [3.864, 4.376, 21.993], [1.388, 2.621, 23.75], [4.196, 6.126, 23.804], [9.446, 2.619, 23.805], [1.388, 6.124, 23.751], [0.797, 10.064, 18.391], [0.627, 7.546, 19.748], [2.754, 9.623, 22.278], [6.636, 9.625, 23.749], [5.342, 7.872, 23.379], [0.09, 4.368, 23.38], [3.864, 0.874, 21.994], [1.336, 7.874, 21.792], [0.089, 7.87, 23.379], [6.792, 4.122, 18.613], [3.64, 0.895, 18.146], [0.092, 0.869, 23.38], [8.004, 9.622, 22.277], [7.569, 9.891, 17.325], [8.208, 2.559, 20.214], [9.116, 0.871, 21.992], [1.704, 9.2, 16.711], [6.587, 7.87, 21.792], [3.783, 8.051, 14.012], [1.388, 9.621, 23.75], [1.845, 7.579, 18.17], [6.638, 6.125, 23.752], [5.48, 9.127, 19.217], [2.745, 9.497, 20.126], [7.066, 7.891, 19.563], [8.948, 7.526, 15.886], [9.12, 5.006, 17.596], [2.058, 0.826, 19.312], [8.857, 4.383, 19.576], [2.753, 6.126, 22.278], [5.339, 0.872, 23.38], [4.196, 9.622, 23.804], [6.634, 2.621, 23.749], [5.293, 10.354, 17.578], [8.09, 0.897, 19.09], [9.447, 6.12, 23.802], [1.336, 4.373, 21.794], [5.096, 4.941, 13.93], [8.003, 2.619, 22.278], [8.004, 6.12, 22.277], [4.194, 2.626, 23.806], [8.068, 9.634, 20.123], [1.326, 4.78, 17.62], [2.5, 5.615, 14.118], [9.114, 4.368, 21.994], [6.844, 4.615, 15.529], [2.754, 2.625, 22.277], [6.586, 0.872, 21.793], [2.468, 2.593, 20.21], [5.339, 4.374, 23.381], [5.418, 4.731, 19.843], [6.584, 4.374, 21.794], [5.252, 6.666, 19.748], [1.336, 0.875, 21.793], [9.115, 7.871, 21.99], [3.742, 7.964, 19.173], [2.528, 6.367, 20.183], [7.825, 6.044, 20.224], [3.184, 1.802, 16.154], [3.788, 4.384, 18.93], [3.865, 7.874, 21.991], [9.446, 9.62, 23.804], [-0.0, 3.259, 17.126], [2.617, 10.52, 15.629], [1.792, 4.423, 19.588], [4.577, 6.274, 16.595], [8.68, 6.686, 17.389], [3.461, 4.06, 13.898], [9.762, 10.393, 14.008], [6.749, 3.786, 13.725], [1.538, 2.019, 17.353], [8.565, 9.248, 16.029], [8.718, 2.159, 17.463], [3.645, 3.796, 12.201], [-0.001, 3.748, 15.22], [5.674, 6.018, 15.3], [10.192, 3.709, 12.582], [10.073, 9.513, 12.58], [3.779, 8.917, 17.371], [2.635, 5.701, 16.433], [-0.182, 9.782, 15.7], [6.291, 1.246, 18.696], [5.283, 1.531, 16.271], [7.403, 4.959, 12.624], [0.026, 5.724, 19.951], [7.016, 7.035, 17.728], [-0.139, 1.492, 13.978], [6.769, 2.911, 16.907], [1.76, 7.513, 15.514]]}, "run_times": ["melt and quench of 2 cells with the learned potential PET-MAD, 64 runs (167 atoms): 2,345 to 8,513 s each on 4 vCPUs (AMD EPYC, Intel Xeon).", "r²SCAN relaxation, 126 runs (167 atoms): 116 to 744 s each on 16 vCPUs (AMD EPYC, Intel Xeon).", "HSE06 single point, 4 runs (167 atoms): 436 to 985 s each on 16 vCPUs (AMD EPYC, Intel Xeon).", "r²SCAN relaxation (167 atoms): 988 s on 16 vCPUs (Intel Xeon)."]}